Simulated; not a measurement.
{"property": "XPS core-level shifts at a defect", "host": "cuprite Cu₂O", "formula": "Cu2O", "space_group": "Pn-3m", "defect": "N on a site of O next to an interstitial H", "symbol": "N_O–H_i(0)", "charge": 0, "series": ["Core-level shifts of N in cuprite Cu₂O", "Core-level shifts of the host's atoms around a guest on a site of O next to an interstitial H in cuprite Cu₂O"], "method": "Every value is calculated by DFT, and not measured, in the plane-wave PAW program VASP 6.6.1. The cell has 120 sites, on a lattice from r²SCAN in our DFT code, with one mean-value k-point, a cutoff of 410 eV, a finer grid for the density than usual and the PAW files Cu, H, N and O. The start is the lowest state of this charge in an earlier search of many sites, shapes and spins, in r²SCAN and HSE06. Its relaxation is in the meta-GGA r²SCAN, as a closed shell. That state's bonds, charges and core levels are used to choose at most three atoms, within 5.5 Å of the defect. On that structure, r²SCAN, the screened hybrid HSE06 and the GGA PBEsol give each one's binding energy as the difference of two total energies (ΔSCF), without and with a whole core hole. Its electron leaves the cell, the valence electrons relax, and the atoms and the other core electrons are held. The hole has no spin, and there is no spin–orbit coupling. Such an energy holds a constant of the PAW file, so only its shift is given, from a reference in the same supercell. Our own code aligns each cell with the perfect one by its far atoms' core levels, and takes out the potential of a charged defect's images, as Kumagai and Oba's point charges (Phys. Rev. B 89, 195205) in the crystal's calculated static permittivity. Bader charges are from critic2, with the smooth valence density summed in the whole density's basins, so they can differ from all-electron ones. The warm-ups start from neutral atoms' density, which in a charged cell draws a harmless warning from VASP's mixer (BRMIX).", "definitions": "A positive shift is to a higher binding energy. It's that between two peaks of one sample, with one Fermi level, in the limit of few defects. A defect that moves the Fermi level also moves all the peaks together, which isn't counted. A charged defect's own potential is counted, with no screening by free carriers or by a nearby defect of the other sign. The initial-state part is from the Kohn–Sham core level in the ground state, and the screening part is the rest, which is negative where the electrons screen the hole better than at the reference. The final state is the one that an SCF with a closed shell reached, and there are no satellites, widths or intensities. Few atoms lie beside a dilute defect, so a shift doesn't show that its peak could be seen. A small v is a vacancy.", "lab_check": "This method missed its lab check, whose mark was a mean miss of 25%. On 36 shifts of a host's atom with one or two known bonds changed, r²SCAN's mean miss was 0.63 eV, or 56% of the measured shifts' mean size (59% in HSE06 and 52% in PBEsol). Of the 34 that were measured at 0.3 eV or more, it gave 33 the right sign and 1 almost no shift, but it gave the smaller shift of Si–H in silicon the wrong sign. All are lines of O, C, Si, Ge or As, so no metal's line was checked, and none was measured at a lone defect in a bulk crystal. They are of the same bond at a surface, at an interface or in a film, where its strain, screening and charge differ. Our shift was too large in 13 of the 14 where our defect was charged (mostly O–H), and too small in 15 of the 22 where it was neutral. On 6 shifts between two forms of a guest, mostly in heavily doped or implanted samples, r²SCAN's mean miss was 2.55 eV (89%), with every sign right. Most of that miss is from two shifts in SiO₂ between forms of opposite charge, which it made about 2.5 times too large.", "known_error": "In our tests in r²SCAN, a cell about twice as large moved 35 shifts at 16 charged defects by a mean 0.02 eV (1.5% of their mean size) and at most 0.08, and 12 shifts at 6 neutral ones by a mean 0.04 eV (6%) and at most 0.15, at a deep defect in silicon. A cutoff of 600 eV with harder PAW files for the light elements moved 20 shifts by a mean 0.01 eV (0.7%). Like atoms' core levels in the perfect cells differ by up to 0.04 eV, and mostly by under 0.01, so a shift of under 0.1 eV means little. Searching 61 defects again, with three times the random moves, found a lower state at 7 of their 183 stable charges (4%).", "notes": ["H has no core level."], "lines": [{"line": "N 1s", "atom": "N1", "which": "the defect's own N", "neighbours_in_r²SCAN": "1 H at 1.05 Å and 4 Cu at 1.84 to 1.92 Å", "Bader_charge_in_r²SCAN_e": -1.27, "against": "the line of N_O(-1) in the same crystal", "shift_eV": {"r²SCAN": 2.1, "HSE06": 2.29, "PBEsol": 1.9}, "agreement_between_methods": "The three methods agree on the sign. They span 0.39 eV, or 19% of their mean size.", "parts_in_r²SCAN_eV": {"initial_state": 1.63, "screening": 0.47}, "alignment_and_images_included_in_r²SCAN_eV": 0.47, "reference_sites_in_r²SCAN": [{"neighbours": "4 Cu at 1.81 Å", "Bader_charge_e": -1.17}]}, {"line": "Cu 2p", "atom": "Cu4", "which": "the Cu whose bonds the defect changes most, or one of several such, which is on or near a site of its own, 1.9 Å from the nearest part of the defect", "neighbours_in_r²SCAN": "1 N at 1.87 Å and 1 O at 1.88 Å", "Bader_charge_in_r²SCAN_e": 0.53, "against": "the line of Cu in the perfect crystal", "shift_eV": {"r²SCAN": 0.14, "HSE06": 0.13, "PBEsol": 0.15}, "agreement_between_methods": "The three methods agree on the sign. They span 0.02 eV, or 14% of their mean size.", "parts_in_r²SCAN_eV": {"initial_state": 0.13, "screening": 0.01}, "alignment_and_images_included_in_r²SCAN_eV": 0.01, "reference_sites_in_r²SCAN": [{"neighbours": "2 O at 1.84 Å", "Bader_charge_e": 0.55}]}, {"line": "O 1s", "atom": "O13", "which": "of the O at and around the defect, the one with the largest initial-state shift, which is on or near a site of its own, 3.3 Å from the nearest part of the defect", "neighbours_in_r²SCAN": "4 Cu at 1.83 to 1.87 Å", "Bader_charge_in_r²SCAN_e": -1.11, "against": "the line of O in the perfect crystal", "shift_eV": {"r²SCAN": -0.12, "HSE06": -0.14, "PBEsol": -0.12}, "agreement_between_methods": "The three methods agree on the sign. They span 0.02 eV, or 16% of their mean size.", "parts_in_r²SCAN_eV": {"initial_state": -0.1, "screening": -0.02}, "alignment_and_images_included_in_r²SCAN_eV": 0.01, "reference_sites_in_r²SCAN": [{"neighbours": "4 Cu at 1.84 Å", "Bader_charge_e": -1.1}]}], "structure_in_r²SCAN": {"shape": "One N lies 0.35 Å from a 4-fold site of O, with 1 H at 1.05 Å and 4 Cu at 1.84 to 1.92 Å. One H lies between the sites, with 1 N at 1.05 Å and 3 Cu at 1.99 to 2.30 Å. Those two atoms are 1.05 Å apart.", "largest_force_eV_per_Å": 0.04, "triplet_above_the_closed_shell_at_this_structure_and_k_point_eV": 1.03, "nearest_and_most_shifted_atoms": {"columns": "atom, x, y and z (Å from the defect's middle), Bader charge (e), and initial-state shift (eV; Cu 2p, N 1s and O 1s) from its own site in the perfect crystal, or for one of the defect's own atoms from its reference", "rows": ["N1 0.475 -0.149 -0.162 -1.27 +1.63", "H2 -0.475 0.149 0.162 +0.37 –", "Cu3 1.744 0.782 0.790 +0.51 +0.09", "Cu4 1.361 -1.326 -1.315 +0.53 +0.13", "Cu5 -0.166 0.753 -1.725 +0.49 -0.03", "Cu6 -0.150 -1.726 0.746 +0.48 -0.04", "Cu7 -2.605 0.766 0.768 +0.55 +0.10", "O8 -1.459 1.783 1.787 -1.10 +0.03", "Cu9 -0.399 0.740 2.882 +0.56 -0.06", "Cu10 -0.403 2.888 0.750 +0.56 -0.07", "Cu11 -2.554 -1.435 -1.434 +0.56 -0.05", "O12 -3.556 -0.343 -0.347 -1.10 +0.06", "O13 -1.420 -2.596 1.815 -1.11 -0.10", "O14 -1.417 1.816 -2.624 -1.11 -0.08", "Cu15 1.743 2.863 -1.437 +0.55 -0.05", "Cu16 1.757 -1.457 2.858 +0.55 -0.04", "Cu17 1.734 0.725 -3.560 +0.55 +0.08", "Cu18 1.737 -3.574 0.737 +0.55 +0.08"]}, "references": {"N_O(-1)": "One N lies on a 4-fold site of O, with 4 Cu at 1.81 Å."}, "primitive_cell_Å": ["4.2470 0.0000 0.0000", "0.0000 4.2470 0.0000", "0.0000 0.0000 4.2470"], "supercell_matrix": [[-2, 1, 2], [2, -2, 1], [2, 1, 2]], "nearest_image_Å": 12.7}, "run_times": ["r²SCAN relaxation in VASP, with core levels and a triplet's single point, 2 runs (120 to 121 atoms): 1,066 to 2,713 s each on 16 vCPUs (AMD EPYC).", "r²SCAN relaxation of the perfect cell in VASP, with core levels (120 atoms): 454 s on 16 vCPUs (AMD EPYC).", "r²SCAN single point in VASP, and its Bader charges in critic2, 3 runs (120 to 121 atoms): 454 to 588 s each on 16 vCPUs (AMD EPYC, Intel Xeon).", "r²SCAN single points without a core hole and with each, in VASP, from a semilocal warm-up, 4 runs (120 to 121 atoms): 741 to 1,070 s each on 16 vCPUs (AMD EPYC).", "HSE06 single point without a core hole, in VASP, from a semilocal warm-up, 3 runs (120 to 121 atoms): 1,584 to 2,149 s each on 16 vCPUs (AMD EPYC, Intel Xeon).", "HSE06 single point with a core hole, in VASP, from a semilocal warm-up, 6 runs (120 to 121 atoms): 1,105 to 2,310 s each on 16 vCPUs (AMD EPYC, Intel Xeon).", "PBEsol single points without a core hole and with each, in VASP, from a semilocal warm-up, 4 runs (120 to 121 atoms): 308 to 770 s each on 16 vCPUs (AMD EPYC, Intel Xeon).", "PBEsol single point without a core hole, in VASP, from a semilocal warm-up (120 atoms): 175 s on 16 vCPUs (AMD EPYC)."]}